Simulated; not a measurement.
{"material": "amorphous In₁₄Ga₈Te₇₃Se₅", "family": "selector and phase-change alloys", "design": {"base": "Te", "second": "Se", "second_percent": 5, "third": "In", "third_percent": 14, "fourth": "Ga", "fourth_percent": 8}, "nominal_atomic_percent": {"Ga": 8.0, "In": 14.0, "Se": 5.0, "Te": 73.0}, "method": "One cell of this glass, which learned potentials quenched from the melt and DFT then relaxed. One cell's values scatter about the glass's. The melts were cooled under a load, which was chosen to bring six trial glasses near their measured densities. So fast a quench leaves more disorder than a real glass has, and the composition may really crystallise or unmix. VASP then calculated the cells in r²SCAN+rVV10 at one k-point, without spin. A cell counts as relaxed if no force is over 0.15 eV/Å. A learned potential proposes how the ions follow a strain or a field, and directions in which it slides are pinned. That can leave one cell's modulus a fifth too high. The moduli are Voigt's averages, an upper bound. Neighbours are counted within 0.4 Å of the sum of their covalent radii but not across four-membered rings, and their means are over the atoms. The mean bond length averages each kind of bond's median. The formation energy is from the elements' crystals and molecules, whose runs had their own cutoff and k-meshes, with no correction. The electrons' responses are plain r²SCAN's. The spectrum is of independent electrons on a finer mesh, with the empty bands raised by HSE06's shift. Tauc's line is fitted where α is 100,000 to 400,000 per cm. The index is at 1550 nm, from that spectrum alone. The index leaves out the defects' absorption, below the Tauc gap or under 0.25 eV in r²SCAN. A nearly gapless cell's index can be a fifth from the others'.", "check_against_measurements": {"summary": "Against measurements on chalcogenide films and glasses, this method's mean error, and its root-mean-square error in a change, were: density 3% low and 4% (32 cases, and 1 with no value); Young's modulus 14% low and 20% (32 cases); index 7% high and 11% (18 cases); dielectric constant κ 4% high and 24% (8 cases, and 2 with no value); Tauc gap 22% low and 29% (27 cases). Over amorphous materials of all sorts, they were 1% high and 2% for 50 bond lengths, and 1% high and 13% for 53 coordination numbers. Between like materials the Tauc gap did no better than predicting no change. There were too few cases to judge dielectric constant κ. No formation energy or thermal conductivity was compared.", "properties": {"density": {"bar": "met", "least_change_taken_as_resolved": "10%"}, "Young's modulus": {"bar": "missed, with an error in a change of 20%, against a bar of 13% and 44% for predicting no change", "least_change_taken_as_resolved": "22%"}, "refractive index": {"bar": "missed, with an error in a change of 11%, against a bar of 3.5% and 22% for predicting no change", "least_change_taken_as_resolved": "13%"}, "mean bond length": {"bar": "missed, with an error in a change of 2.7% among films, against a bar of 2% and 22% for predicting no change", "least_change_taken_as_resolved": "4%"}, "mean coordination number": {"bar": "missed, with an error in a change of 13% (15% among films), against a bar of 10% and 69% for predicting no change", "least_change_taken_as_resolved": "17%"}}, "failed": {"Tauc gap, between like materials": "an error in a change of 29%, against a bar of 9% and 24% for predicting no change"}}, "atoms_in_the_cell": {"Ga": 8, "In": 14, "Se": 5, "Te": 73}, "density_g_per_cm3": 5.704, "youngs_modulus_gpa": 23.129, "mean_coordination": 2.9, "mean_bond_length_angstrom": 2.811, "formation_energy_ev_per_atom": -0.145, "bulk_modulus_gpa": 18.55, "shear_modulus_gpa": 8.949, "failures": [], "structure_from_the_learned_potential": {"cubic_cell_side_angstrom": 15.015, "positions_angstrom": {"Ga": [[7.901, 12.693, 0.498], [7.619, 7.959, 11.994], [10.166, 9.531, 9.761], [2.28, 2.251, 9.201], [0.033, 9.577, 0.663], [12.434, 4.729, 5.363], [6.304, 2.231, 10.018], [4.5, 7.485, 14.19]], "In": [[13.382, 6.839, 2.619], [4.88, 12.368, 3.52], [10.07, 12.437, 7.506], [4.157, 4.913, 11.256], [4.15, 8.693, 10.014], [12.951, 0.681, 11.663], [3.554, 11.805, 11.211], [6.887, 9.28, 1.13], [0.563, 13.816, 9.771], [2.718, 0.59, 5.431], [6.337, 14.552, 6.964], [1.193, 12.858, 2.64], [0.706, 5.975, 14.159], [11.488, 9.382, 5.942]], "Se": [[0.681, 7.353, 1.441], [3.291, 5.395, 13.852], [4.404, 3.408, 8.971], [5.72, 11.752, 1.076], [13.09, 4.333, 3.148]], "Te": [[5.38, 5.891, 2.573], [10.368, 1.173, 5.097], [0.389, 14.614, 12.552], [10.118, 3.496, 2.371], [12.165, 6.419, 8.567], [12.122, 12.282, 9.557], [3.188, 4.546, 3.505], [9.102, 0.084, 7.677], [7.061, 6.887, 14.311], [13.655, 10.906, 2.467], [1.397, 2.22, 1.29], [2.683, 10.575, 4.06], [9.829, 3.673, 13.468], [7.554, 14.627, 13.769], [12.712, 9.272, 8.818], [11.968, 5.376, 13.743], [14.382, 6.06, 6.689], [7.913, 8.986, 3.749], [6.125, 3.123, 12.538], [14.134, 8.332, 4.961], [0.904, 2.707, 5.055], [10.974, 14.481, 13.369], [3.255, 9.256, 12.676], [9.553, 11.782, 11.053], [5.284, 1.794, 5.846], [6.851, 14.666, 9.797], [6.099, 6.762, 10.21], [13.699, 3.299, 10.854], [4.907, 7.814, 5.787], [8.978, 10.488, 14.528], [3.497, 14.685, 2.816], [11.242, 1.442, 0.457], [0.939, 11.129, 10.358], [3.98, 14.553, 11.635], [14.203, 11.906, 12.941], [4.746, 14.598, 14.337], [14.243, 3.693, 14.773], [2.816, 14.783, 8.414], [6.57, 12.12, 5.671], [7.249, 4.361, 4.786], [10.058, 7.467, 11.282], [4.126, 8.273, 1.64], [12.616, 0.407, 2.741], [14.758, 14.939, 0.923], [2.116, 11.141, 0.517], [10.495, 6.437, 6.0], [5.569, 11.022, 9.43], [14.783, 7.466, 12.01], [1.592, 5.779, 10.099], [7.539, 2.46, 1.898], [7.527, 0.128, 3.447], [9.394, 13.34, 2.472], [1.957, 8.031, 8.459], [12.573, 12.555, 0.222], [11.906, 2.67, 6.831], [11.809, 12.176, 5.359], [3.977, 2.311, 14.428], [0.112, 2.84, 7.768], [10.097, 2.591, 10.89], [14.876, 11.786, 6.582], [2.771, 6.095, 5.92], [8.882, 9.842, 7.483], [8.291, 3.743, 9.159], [2.617, 11.183, 6.781], [10.552, 9.785, 2.971], [11.106, 7.612, 1.152], [6.856, 6.181, 6.827], [13.271, 9.149, 13.752], [1.313, 2.711, 11.633], [7.147, 10.611, 12.199], [13.104, 14.838, 8.838], [9.081, 6.073, 3.291], [0.109, 14.077, 5.102]]}}, "structure_relaxed_by_dft": {"cubic_cell_side_angstrom": 15.12, "positions_angstrom": {"Ga": [[7.883, 12.793, 0.632], [7.726, 8.074, 12.13], [10.234, 9.58, 9.822], [2.345, 2.406, 9.265], [0.024, 9.589, 0.641], [12.501, 4.657, 5.438], [6.299, 2.448, 10.107], [4.513, 7.575, 14.315]], "In": [[13.488, 6.823, 2.635], [4.865, 12.429, 3.587], [10.167, 12.417, 7.463], [4.187, 5.032, 11.38], [4.266, 8.749, 10.04], [13.352, 0.768, 11.901], [3.547, 11.883, 11.218], [6.955, 9.341, 1.157], [0.503, 13.902, 9.768], [2.725, 0.62, 5.364], [6.419, 14.578, 7.113], [1.153, 12.876, 2.638], [0.691, 6.013, 14.218], [11.557, 9.381, 5.906]], "Se": [[0.68, 7.365, 1.43], [3.306, 5.482, 13.988], [4.426, 3.6, 8.981], [5.721, 11.791, 1.134], [13.248, 4.324, 3.223]], "Te": [[5.438, 5.842, 2.302], [9.916, 1.413, 5.415], [0.712, 14.641, 12.604], [10.249, 3.293, 2.792], [12.26, 6.469, 8.631], [12.204, 12.309, 9.589], [3.334, 4.524, 3.469], [9.224, 15.066, 7.848], [7.102, 6.983, 14.426], [13.752, 10.965, 2.446], [1.469, 2.206, 1.23], [2.636, 10.67, 4.101], [9.727, 3.948, 13.447], [7.432, 14.743, 14.005], [12.792, 9.273, 8.841], [12.054, 5.414, 13.754], [14.466, 6.067, 6.783], [8.012, 8.91, 3.751], [6.115, 3.208, 12.628], [14.208, 8.342, 4.992], [1.049, 2.893, 5.101], [11.281, 14.709, 13.433], [3.347, 9.33, 12.716], [9.636, 11.872, 11.084], [5.339, 1.702, 5.948], [6.485, 14.882, 10.063], [6.243, 6.821, 10.339], [13.943, 3.336, 10.899], [4.888, 7.943, 5.646], [9.057, 10.64, 14.695], [3.478, 14.721, 2.78], [11.263, 1.562, 0.368], [0.949, 11.209, 10.342], [3.912, 14.792, 11.463], [14.347, 11.853, 13.004], [4.705, 14.677, 14.331], [14.261, 3.752, 14.851], [2.733, 15.011, 8.438], [6.541, 12.128, 5.782], [7.244, 4.396, 5.066], [10.17, 7.569, 11.421], [4.201, 8.281, 1.696], [12.733, 0.469, 2.499], [14.832, 14.987, 0.792], [2.093, 11.176, 0.468], [10.561, 6.388, 6.021], [5.686, 11.146, 9.573], [14.966, 7.534, 12.035], [1.658, 5.926, 10.173], [7.629, 2.417, 2.054], [7.423, 0.095, 3.566], [9.389, 13.527, 2.561], [2.065, 8.128, 8.489], [12.769, 12.61, 0.195], [12.239, 2.38, 6.657], [11.909, 12.209, 5.345], [3.806, 2.272, 14.524], [0.189, 2.968, 7.799], [9.981, 2.426, 11.114], [15.058, 12.001, 6.634], [2.857, 6.092, 5.828], [8.963, 9.825, 7.525], [8.465, 3.595, 9.134], [2.718, 11.509, 6.769], [10.624, 9.733, 2.999], [11.174, 7.519, 1.188], [6.752, 6.308, 6.923], [13.34, 9.255, 13.82], [1.44, 2.895, 11.709], [7.265, 10.733, 12.38], [13.054, 14.933, 9.091], [9.098, 5.909, 3.457], [0.082, 14.234, 5.049]]}}, "run_times": ["melt and quench on a learned NEP in LAMMPS, and an anneal on PET-MAD-S 1.6, 6 runs (100 atoms): 804 to 1,054 s each on 4 vCPUs (AMD EPYC).", "r²SCAN+rVV10 relaxation in VASP, 6 runs (100 atoms): 985 to 1,766 s each on 16 vCPUs (AMD EPYC).", "a step, with no result, 4 runs: 74 to 121 s each on 16 vCPUs (AMD EPYC, Intel Xeon).", "r²SCAN+rVV10 elastic constants in VASP, 6 runs (100 atoms): 941 to 1,513 s each on 16 vCPUs (AMD EPYC, Intel Xeon).", "HSE06 levels in VASP, 4 runs (100 atoms): 258 to 348 s each on 16 vCPUs (AMD EPYC).", "r²SCAN optical spectrum in VASP, 4 runs (100 atoms): 389 to 1,032 s each on 16 vCPUs (AMD EPYC, Intel Xeon)."]}